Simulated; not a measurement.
{"formula": "AlN", "crystal": "AlN", "space_group": "P6_3mc", "property": "how much a point defect lowers the lattice thermal conductivity", "of": {"defect": "Zn between the atoms", "charge": 0, "unpaired_electrons": 0, "masses_amu": {"Zn": 65.4}, "1e20_per_cm3_as_percent_of_the_atoms": 0.1}, "series": ["Defects between the atoms in AlN, at a charge of 0, as scatterers of heat", "Zn between the atoms in AlN, at each charge, as a scatterer of heat", "Zn between the atoms in different crystals, at a charge of 0, as a scatterer of heat"], "method": {"programs": "VASP 6.6.1 for the forces, phono3py 4.13 for three-phonon scattering and the Boltzmann equation, FourPhonon 1.3 for four-phonon scattering, and our own scripts for the sum over the three lowest branches, isotope scattering (by Tamura's formula), relaxations, force constants and T-matrix", "steps": ["The defect's spin and starting structure were taken from a separate search of ours in VASP, among several structures. By that search's energies in r²SCAN, set against HSE06's band edges, this is its stable charge for Fermi levels from 3.97 to 5.6 eV above the valence-band top, in a gap of 5.6 eV.", "It was relaxed in r²SCAN in supercells of 72 and 192 sites, and from r²SCAN's structure in HSE06 and in PBEsol in 72, each at that method's own lattice constants. Since one k-point can distort a defect in the small supercell, r²SCAN relaxed it there with 3 symmetric ones, and the force that one alone then leaves was taken out of the other two methods' relaxations. Its distances and stretching constants are given for the large supercell in r²SCAN, and for the small one in the other two.", "In each of those, force constants were calculated for the guest and its first neighbours, and for any far-moved or spin-bearing atoms and their neighbours, by moves of ±0.02 Å, with symmetry used for equivalent atoms. In r²SCAN's small supercell that was done for the nearest 19 atoms, out to about the second neighbours, and every method takes the outer ones' part from there. HSE06 and PBEsol take the change from the small supercell to the large one from r²SCAN. Further out, to about 9 Å, the change in the force constants comes from the defect's strain and the pure crystal's third-order constants.", "Each phonon's rate of scattering is the T-matrix's, which holds to all orders for one defect in an endless crystal (after Mingo and others, 2010). It's averaged over the defect's orientations, multiplied by the concentration, and added to the phonon's other rates. A rate that is given for a frequency is a weighted mean over the phonons within about 12% of it, each scaled to it as the fourth power (or within about 20% and as the square, for the pure crystal's). So near a sharp resonance it can be far from the rate at that very frequency. Mass and bonds interfere, so their separate parts don't add up to the whole. A resonance here is a frequency at which one scattering channel's phase shift rises through an odd multiple of π/2, where that channel scatters as strongly as it can. It may be sharp or very broad, and is counted only if the shift goes on by at least 0.1π before it falls back. The shifts are found with the crystal's spectrum smoothed over about 0.2% of its highest frequency, so a resonance that needs a sharper feature of that spectrum, such as a flat band's edge, isn't counted. In 200 tests on coarser grids of frequencies and wavevectors, 96% gave the same result within 3%. In the others the lowest resonance moved by up to 60%, or was found on only one grid.", "The pure crystal was relaxed in each method, at 0 K and with no thermal expansion. HSE06's was relaxed in r²SCAN with the hybrid's change in the forces and stress added, as found in a supercell of 72 atoms.", "Its harmonic force constants come from moving each atom by ±0.02 Å, in r²SCAN in a supercell of 192 atoms. HSE06's and PBEsol's are those, plus the method's own difference from r²SCAN in 72 atoms. Each supercell has one k-point, away from Γ, and a cutoff of 420 eV. The dipoles' long-range part has VASP's Born charges in PBEsol, and the electronic permittivity in r²SCAN from our DFT code. It's multiplied by 1.01 in HSE06 and 0.92 in PBEsol, as fitted to their distant force constants.", "Its third- and fourth-order constants were fitted to the forces in small, randomly shaken supercells, in r²SCAN and in PBEsol. HSE06 has no fit of its own. It takes r²SCAN's, with the third order multiplied by 0.99, the ratio of the two methods' cubic forces in one shaken supercell.", "The conductivity is the lattice's alone, with three-phonon, four-phonon and natural isotope scattering, and is a mean over directions unless one is named. Relaxation times were summed over a mesh of 10,625 wavevectors, except in the three lowest branches, which our own script summed over 6,000 distinct ones that crowd towards Γ. There the three- and four-phonon rates are interpolated, with the three-phonon ones near Γ calculated on meshes two and four times as fine. For longer waves than were calculated, both are taken to fall as the square of the frequency. What the full solution of the Boltzmann equation adds to the relaxation times' result was taken from a mesh of 2,025 wavevectors, and the tunnelling between branches was added."], "known_error": "This method missed our pass mark against measurements at 300 K. For 11 impurities that give few free carriers, r²SCAN's added thermal resistivity is typically off by a factor of 1.6, either way, where the mark was 1.5. The worst three are off by 2.5 to 3, and the conductivity itself typically by 22%. Of 21 pairs of their samples that differ clearly, 15 are in the right order. A twelfth impurity gave no result. No interstitial is in that check. The change in the force constants is cut off beyond the nearest atoms, in every method alike. Against r²SCAN's own forces for a frozen sound wave, on ten dopants, that put the bonds' part of the scattering off by about 10% in the middle of the acoustic band, and by a typical factor of 1.5 (2.7 at worst) at the lowest frequencies tested, either way. Against published calculations of 12 defects, r²SCAN's added resistivity is within 40% for nine. For three shallow dopants it's about two to four times smaller than theirs, which we haven't explained."}, "results": {"r²SCAN": {"mean_conductivity_at_300_K_W_per_m_K": {"pure": 339, "1e17 per cm³": 337, "1e18 per cm³": 323, "1e19 per cm³": 249, "1e20 per cm³": 108, "1e21 per cm³": 33.6}, "defects_per_cm3_that_lower_it_by": {"a tenth": 2.5e+18, "half": 3.6e+19}, "with_1e20_defects_per_cm3": {"fall_at_300_K_percent": 68, "added_thermal_resistivity_at_300_K_m_K_per_kW": 6.3, "conductivity_at_300_K_with_part_of_the_scattering_W_per_m_K": {"the change of the bonds alone, as if the guest had no mass": 161}, "other_conductivities_W_per_m_K": {"across c, at 300 K": {"pure": 347, "with_defects": 111}, "along c, at 300 K": {"pure": 324, "with_defects": 102}, "at 200 K": {"pure": 724, "with_defects": 145}, "at 400 K": {"pure": 219, "with_defects": 88.7}, "at 600 K": {"pure": 129, "with_defects": 66.9}, "with boundaries that limit free paths to 20 nm, at 300 K": {"pure": 36.8, "with_defects": 25.0}, "with boundaries that limit free paths to 100 nm, at 300 K": {"pure": 103, "with_defects": 46.6}, "with boundaries that limit free paths to 1000 nm, at 300 K": {"pure": 227, "with_defects": 69.4}}, "below_which_half_of_the_heat_is_carried_by_relaxation_times_at_300_K": {"frequency_THz": {"pure": 5.4}, "free_path_nm": {"pure": 280}}, "mean_scattering_rates_of_phonons_at_300_K_per_ns": {"2 THz": {"by_the_defects": 2.4, "by_their_bonds_alone": 0.38, "in_the_pure_crystal": 3.2}, "3 THz": {"by_the_defects": 30, "by_their_bonds_alone": 2.5, "in_the_pure_crystal": 7.0}, "4 THz": {"by_the_defects": 180, "by_their_bonds_alone": 40, "in_the_pure_crystal": 13}, "6 THz": {"by_the_defects": 160, "by_their_bonds_alone": 130, "in_the_pure_crystal": 32}, "8 THz": {"by_the_defects": 150, "by_their_bonds_alone": 160, "in_the_pure_crystal": 63}, "12 THz": {"by_the_defects": 180, "by_their_bonds_alone": 180, "in_the_pure_crystal": 150}}}, "lowest_resonance": {"frequency_THz": 2.6}, "the_guest's_neighbours": [{"to": "1 N", "distance_Å": 1.92, "stretching_constant_eV_per_Å2": 11.1}, {"to": "2 N", "distance_Å": 2.19, "stretching_constant_eV_per_Å2": 2.1}, {"to": "1 Al", "distance_Å": 2.22, "stretching_constant_eV_per_Å2": 12.0}, {"to": "2 Al", "distance_Å": 2.33, "stretching_constant_eV_per_Å2": 8.1}, {"to": "2 Al", "distance_Å": 2.45, "stretching_constant_eV_per_Å2": 4.8}], "principal_stiffnesses_against_moving_that_atom_alone_eV_per_Å2": {"Zn": [10.6, 12.2, 26.9]}}, "HSE06": {"mean_conductivity_at_300_K_W_per_m_K": {"pure": 334, "1e17 per cm³": 333, "1e18 per cm³": 319, "1e19 per cm³": 246, "1e20 per cm³": 106, "1e21 per cm³": 32.7}, "defects_per_cm3_that_lower_it_by": {"a tenth": 2.6e+18, "half": 3.6e+19}, "with_1e20_defects_per_cm3": {"fall_at_300_K_percent": 68, "added_thermal_resistivity_at_300_K_m_K_per_kW": 6.5, "conductivity_at_300_K_with_part_of_the_scattering_W_per_m_K": {"the change of the bonds alone, as if the guest had no mass": 155}, "other_conductivities_W_per_m_K": {"across c, at 300 K": {"pure": 342, "with_defects": 109}, "along c, at 300 K": {"pure": 320, "with_defects": 100}, "at 200 K": {"pure": 712, "with_defects": 141}, "at 400 K": {"pure": 216, "with_defects": 87.2}, "at 600 K": {"pure": 127, "with_defects": 66.0}, "with boundaries that limit free paths to 20 nm, at 300 K": {"pure": 36.8, "with_defects": 24.9}, "with boundaries that limit free paths to 100 nm, at 300 K": {"pure": 102, "with_defects": 46.1}, "with boundaries that limit free paths to 1000 nm, at 300 K": {"pure": 224, "with_defects": 68.4}}, "below_which_half_of_the_heat_is_carried_by_relaxation_times_at_300_K": {"frequency_THz": {"pure": 5.3}, "free_path_nm": {"pure": 280}}, "mean_scattering_rates_of_phonons_at_300_K_per_ns": {"2 THz": {"by_the_defects": 3.2, "by_their_bonds_alone": 0.43, "in_the_pure_crystal": 3.3}, "3 THz": {"by_the_defects": 23, "by_their_bonds_alone": 3.0, "in_the_pure_crystal": 7.1}, "4 THz": {"by_the_defects": 170, "by_their_bonds_alone": 85, "in_the_pure_crystal": 14}, "6 THz": {"by_the_defects": 160, "by_their_bonds_alone": 130, "in_the_pure_crystal": 32}, "8 THz": {"by_the_defects": 160, "by_their_bonds_alone": 160, "in_the_pure_crystal": 65}, "12 THz": {"by_the_defects": 190, "by_their_bonds_alone": 180, "in_the_pure_crystal": 150}}}, "lowest_resonance": {"frequency_THz": 2.5}, "the_guest's_neighbours": [{"to": "1 N", "distance_Å": 1.92, "stretching_constant_eV_per_Å2": 11.0}, {"to": "1 Al", "distance_Å": 2.23, "stretching_constant_eV_per_Å2": 11.9}, {"to": "2 N"}, {"to": "2 Al", "distance_Å": 2.34, "stretching_constant_eV_per_Å2": 8.0}, {"to": "2 Al", "distance_Å": 2.49, "stretching_constant_eV_per_Å2": 4.3}], "principal_stiffnesses_against_moving_that_atom_alone_eV_per_Å2": {"Zn": [10.5, 12.3, 26.7]}}, "PBEsol": {"mean_conductivity_at_300_K_W_per_m_K": {"pure": 308, "1e17 per cm³": 307, "1e18 per cm³": 294, "1e19 per cm³": 227, "1e20 per cm³": 97.9, "1e21 per cm³": 30.4}, "defects_per_cm3_that_lower_it_by": {"a tenth": 2.6e+18, "half": 3.6e+19}, "with_1e20_defects_per_cm3": {"fall_at_300_K_percent": 68, "added_thermal_resistivity_at_300_K_m_K_per_kW": 7.0, "conductivity_at_300_K_with_part_of_the_scattering_W_per_m_K": {"the change of the bonds alone, as if the guest had no mass": 145}, "other_conductivities_W_per_m_K": {"across c, at 300 K": {"pure": 314, "with_defects": 99.9}, "along c, at 300 K": {"pure": 297, "with_defects": 93.9}, "at 200 K": {"pure": 644, "with_defects": 129}, "at 400 K": {"pure": 201, "with_defects": 81.1}, "at 600 K": {"pure": 118, "with_defects": 61.4}, "with boundaries that limit free paths to 20 nm, at 300 K": {"pure": 35.5, "with_defects": 24.2}, "with boundaries that limit free paths to 100 nm, at 300 K": {"pure": 97.6, "with_defects": 44.5}, "with boundaries that limit free paths to 1000 nm, at 300 K": {"pure": 211, "with_defects": 65.4}}, "below_which_half_of_the_heat_is_carried_by_relaxation_times_at_300_K": {"frequency_THz": {"pure": 5.2}, "free_path_nm": {"pure": 260}}, "mean_scattering_rates_of_phonons_at_300_K_per_ns": {"2 THz": {"by_the_defects": 3.2, "by_their_bonds_alone": 0.44, "in_the_pure_crystal": 3.7}, "3 THz": {"by_the_defects": 36, "by_their_bonds_alone": 3.1, "in_the_pure_crystal": 7.8}, "4 THz": {"by_the_defects": 150, "by_their_bonds_alone": 37, "in_the_pure_crystal": 15}, "6 THz": {"by_the_defects": 170, "by_their_bonds_alone": 130, "in_the_pure_crystal": 36}, "8 THz": {"by_the_defects": 170, "by_their_bonds_alone": 170, "in_the_pure_crystal": 70}, "12 THz": {"by_the_defects": 170, "by_their_bonds_alone": 160, "in_the_pure_crystal": 180}}}, "lowest_resonance": {"frequency_THz": 2.6}, "the_guest's_neighbours": [{"to": "1 N", "distance_Å": 1.92, "stretching_constant_eV_per_Å2": 10.3}, {"to": "1 Al", "distance_Å": 2.23, "stretching_constant_eV_per_Å2": 11.2}, {"to": "2 N", "stretching_constant_eV_per_Å2": 0.8}, {"to": "2 Al", "distance_Å": 2.35, "stretching_constant_eV_per_Å2": 7.5}, {"to": "2 Al", "distance_Å": 2.5, "stretching_constant_eV_per_Å2": 3.9}], "principal_stiffnesses_against_moving_that_atom_alone_eV_per_Å2": {"Zn": [9.2, 11.2, 25.1]}}}, "structure": {"host": {"cell_in_Å": {"r²SCAN": {"a": 3.105, "c": 4.976}, "HSE06": {"a": 3.104, "c": 4.975}, "PBEsol": {"a": 3.113, "c": 4.982}}, "sites_in_r²SCAN": [["Al", "2b", 0.3333, 0.6667, 0.0017], ["N", "2b", 0.3333, 0.6667, 0.3833]], "starting_structure": "a measured one from the Crystallography Open Database"}, "the_guest's_place_in_r²SCAN_as_fractions_of_the_cell": [0.098, 0.196, 0.252], "nearby_atoms_in_r²SCAN_in_Å_from_the_guest_with_x_along_a_and_y_in_the_plane_of_a_and_b": [["Zn", 0.0, 0.0, 0.0], ["N", 0.0, 1.24, 1.47], ["N", 1.55, -1.38, 0.7], ["N", -1.55, -1.38, 0.7], ["Al", 0.0, 1.15, -1.9], ["Al", 1.72, 0.4, 1.52], ["Al", -1.72, 0.4, 1.52], ["Al", 1.53, -1.37, -1.32], ["Al", -1.53, -1.37, -1.32], ["Al", 0.0, -2.35, 1.3], ["N", 1.73, 0.35, -2.11], ["N", -1.73, 0.35, -2.11], ["N", 0.0, -2.35, -1.9], ["Al", 0.0, 3.09, 1.36]]}, "notes": {"on all the methods": ["These values are for this defect alone, spread at random, with no clusters or precipitates. The higher concentrations may be far more than the crystal can dissolve.", "Spin–orbit coupling is left out.", "In r²SCAN, the added resistivity at 1e20 per cm³ changes by 2.2% without the finest mesh of wavevectors, by relaxation times, and by 2.3% if the second neighbours' own force constants come from the strain alone.", "The pure crystal's own force constants and scattering rates were calculated once beforehand, in 203 core-hours, which the runs below leave out."]}, "run_times": ["r²SCAN relaxation in VASP, 3 runs (73 to 193 atoms): 486 to 2,279 s each on 32 vCPUs (AMD EPYC, Intel Xeon).", "r²SCAN relaxation in VASP (73 atoms): 449 s on 16 vCPUs (AMD EPYC).", "r²SCAN force constants in VASP, 2 runs (73 atoms): 403 to 2,586 s each on 16 vCPUs (AMD EPYC, Intel Xeon).", "the change in the force constants, and the supercell's stability, 4 runs: 1 to 2 s each on 4 vCPUs (AMD EPYC, Intel Xeon).", "r²SCAN force constants in VASP, 5 runs (193 atoms): 1,108 to 2,368 s each on 32 vCPUs (AMD EPYC, Intel Xeon).", "the T-matrix, and the Boltzmann equation in phono3py, 3 runs: 179 to 226 s each on 16 vCPUs (Intel Xeon).", "the scattering's phase shifts, for any resonances, 3 runs: 65 to 94 s each on 16 vCPUs (AMD EPYC).", "HSE06 relaxation in VASP (73 atoms): 491 s on 16 vCPUs (AMD EPYC).", "HSE06 force constants in VASP, 2 runs (73 atoms): 1,651 to 1,979 s each on 16 vCPUs (AMD EPYC).", "PBEsol relaxation in VASP (73 atoms): 146 s on 16 vCPUs (AMD EPYC).", "PBEsol force constants in VASP (73 atoms): 1,246 s on 16 vCPUs (AMD EPYC)."]}